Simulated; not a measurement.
{"property": "core-level binding energies and their shifts (XPS)", "surface": "AlN(0001), with three F for every four top Al atoms", "species": "NH3 (ammonia), adsorbed whole. Its N is bonded to 1 Al of the surface. It donates 3 hydrogen bonds. Within the slab 4 Al–F bonds opened.", "structure_from": "r²SCAN+rVV10 in our DFT code relaxed it, after a search with a learned potential. It's the lowest structure found in which the adsorbate stays whole, and its reactions, which may lead lower, weren't searched for. In that functional it lies at -2.81 eV from the clean slab and the free adsorbate.", "series": ["Core levels after adsorption of the hydrides of C, N, O and F on AlN(0001), with three F for every four top Al atoms, changing the element", "Core levels after adsorption of NHx on AlN(0001), with three F for every four top Al atoms, changing the number of H", "Core levels after adsorption of NH3 on F-ended (0001) faces of semiconductors, changing the compound", "Core levels after adsorption of NH3 on AlN(0001), changing how the surface is ended"], "slab": "The slab was cut from the bulk crystal, with 4 bilayers, and H on three in four of the back's N atoms, which fills its bands. The lowest 2 bilayers and those H are held. The top's arrangement is the lowest in DFT of several that annealing with the learned potential PET-MAD-S proposed. Here its cell has 49 N, 48 Al, 12 H and 9 F in all, on 1.00 nm², which makes 1.00 of the added species per nm². The slab is undoped, so the field of the crystal's spontaneous polarisation isn't screened by carriers. Its lowest empty level lies at its back, which narrows its gap and can take an adsorbate's electron. In the pattern that was calculated for this cell, two F in three lean into uneven bridges.", "definition": "A binding energy is the energy that takes one electron out of that atom's core shell, with the other electrons relaxed and the nuclei held, as in the main line of an X-ray photoelectron spectrum (XPS). It counts from the clean face's vacuum level, with the substrate's own lines held where they are on the clean face, as spectra are aligned in practice. A measured spectrum counts from the sample's Fermi level, and so lies several eV lower, so it's the distances between the lines here, the substrate's included, that compare with one. A shift is this line less the other, so that a positive one is a higher binding energy. Its initial-state part is the change in the depth of the shell's Kohn–Sham level without a hole, and its final-state part is the rest, which is negative where the hole is better screened. Satellites, multiplets and vibrations are left out.", "method": "Plane-wave PAW DFT in VASP 6.6.1, in r²SCAN, HSE06 and PBEsol, all on that one structure, with a cutoff of 450 eV, real-space projectors, Gaussian smearing of 0.05 eV, the Γ point, and the Coulomb kernel cut off across the vacuum. The PAW files are N_GW, Al_GW, H and F. Each energy is the difference of two self-consistent total energies, with and without the hole (ΔSCF). The hole is spherical and has no spin, and the rest of the core is frozen. The runs have no spin. The electron leaves the slab. Our own classical correction turns the thin slab, with a hole in every cell, into a thick solid with one hole. It treats the hole as a charge in a layered dielectric (after Komsa and Pasquarello, Phys. Rev. Lett. 110, 095505, 2013), whose permittivity is the slab's own answer to a field in r²SCAN. With a hole the bands' fillings are held, with few or no empty bands, so VASP's warnings of too few bands and of their order are expected. The energy is minimised until a step gains under 3 meV, or for at most 16 steps (twice, if those still gain over 30), in PBEsol from the ground state's orbitals, and then in each other functional from the last one's. That aims at the state which grows out of the ground state, though where the hole pulls an empty level down, electrons can drift into it. Charges are Bader's, from critic2, and count the hole's own. They're only a rough guide to a shift, since a hole makes its atom's basin swell, and the border between two atoms of one element moves easily. So a species' gain of Bader electrons overstates what the hole draws from the slab, most of all where its atom is bonded to the surface. A bond here is a distance within about 0.4 Å of the sum of two covalent radii.", "scale": "The calculation gives only differences, so each functional is made to match one measured line of each element, which no shift depends on: N 1s at 405.52 eV in NH3 gas (as given by Jana and Herbert, 2023); Al 2p3/2 at 72.7 eV from the Fermi level in aluminium (as given by Preobrajenski et al., 2021), with HSE06 made to match r²SCAN on AlCl3 gas instead; F 1s at 694.31 eV in HF gas (as given by Beach, 1985). ", "known_errors": "Our lab check was on OH, water and small molecules on oxides, half of them on TiO₂. r²SCAN missed 14 measured shifts between two lines of one element in one sample by 0.30 eV on average, or 11% of their mean size (HSE06 by 0.31 eV and PBEsol by 0.29 eV), and by 1.1 at most, and had the right sign in 14 of the 14 of 0.2 eV or more. It missed 4 distances between lines of unlike elements by 0.34 eV on average, or 0.16% (HSE06 by 0.26 eV and PBEsol by 0.53 eV), and by 0.5 at most. That met our own marks. It had no case like this one, with such a species on this sort of substrate, so these values' errors may be larger. The scale of Al is set in a metallic crystal, and carries over to other materials less well. On such scales r²SCAN's binding energies of gases were off from measurements by -0.1 to +0.1 eV for Sn, -1.2 to -0.3 eV for Ti, -1.1 to -0.3 eV for Cr, +0.3 to +0.4 eV for Fe and +0.2 to +0.9 eV for Co (at most 0.3%), and no other element was tested. A distance between such a line and another element's has that error too, and shifts between like compounds should be surer. On the molecules by which we chose the PAW files, r²SCAN's shifts differed on average from those of all-electron PySCF, whose whole core relaxes, by 0.04 eV for N (1%; 8 molecules; 0.02 eV in the final-state part alone), 0.15 eV for Al (6%; 6 molecules; 0.09 eV in the final-state part alone) and 0.03 eV for F (3%; 8 molecules; 0.01 eV in the final-state part alone). In tests on a few insulators and semiconductors, a line moved by 0.03 eV on average and 0.16 at most with the holes twice as far apart, at the same coverage (21 holes, in PBEsol); by 0.03 eV on average and 0.10 at most with a thicker slab (9 holes, in PBEsol); by 0.01 eV on average and 0.08 at most with a finer k-mesh (15 holes, in PBEsol); by 0.03 eV on average and 0.13 at most with a cutoff of 600 eV and exact projectors (9 holes, in r²SCAN). Between our thin slabs of one compound, the distance of the substrate's own lines from each other varies by up to about 0.4 eV (0.7 in SrTiO₃). No shift of a surface species from a free molecule was checked against measurements, and such a one also has the error of the face's vacuum level. The lines are for this coverage, and include the field of the species in the other cells. In three PBEsol tests outside metals, a quarter of the coverage moved a line by 0.14 to 0.37 eV, or 14 to 27% of the species' change to the vacuum level. A line also depends on its structure: bonds 0.02 Å shorter moved one molecule's Hf 4f by 0.22 eV.", "substrate": {"about": "Its own lines are of a hole on one atom near the clean slab's middle, which is only 5 Å under its outermost atoms, moved by their initial-state shifts to the mean of that element's atoms there.", "doubt": "This polar slab has a field of its own, which tilted the inner levels by about 0.38 eV a bilayer in a PBEsol test of one ending. That lowers the top's lines against the substrate's own by roughly 0.55 eV, which isn't taken out, and can be most of a shift.", "binding_energy_eV": {"Al 2p3/2": {"r²SCAN": 80.04, "HSE06": 80.06, "PBEsol": 79.88}, "N 1s": {"r²SCAN": 403.33, "HSE06": 403.48, "PBEsol": 403.47}}, "standard_deviation_of_those_atoms'_levels_in_r²SCAN_eV": {"Al": 0.25, "N": 0.09}, "electronic_permittivity_in_the_slab's_middle_in_r²SCAN": 4.3, "change_of_the_vacuum_level_from_the_clean_face's_in_r²SCAN_eV": 0.35}, "lines": [{"line": "N 1s", "atom": "N1", "which_is": "N in NH3, bonded to 3 H, and to Al of the surface", "atoms_like_it_with_itself": 1, "bond_lengths_ang": {"H": [1.02, 1.02, 1.03], "surface Al": [1.95]}, "hydrogen_bonds": ["donated to F, 2.12 Å from the H", "donated to F, 1.94 Å from the H", "donated to F, 2.11 Å from the H"], "height_over_the_clean_face's_outermost_heavy_atom_ang": 0.2, "binding_energy_eV": {"r²SCAN": 406.46, "HSE06": 406.53, "PBEsol": 406.36}, "shifts": [{"from": "the substrate's own line", "eV": {"r²SCAN": 3.13, "HSE06": 3.05, "PBEsol": 2.89}, "initial-state_part_in_r²SCAN_eV": 1.37, "final-state_part_in_r²SCAN_eV": 1.76}, {"from": "free NH3's N bonded to 3 H", "eV": {"r²SCAN": 0.94, "HSE06": 1.01, "PBEsol": 0.84}, "initial-state_part_in_r²SCAN_eV": 2.75, "final-state_part_in_r²SCAN_eV": -1.81}], "in_r²SCAN": {"bader_charge_without_and_with_the_hole_e": [-1.49, -1.43], "species'_gain_of_bader_electrons_with_the_hole": 0.17, "correction_for_the_hole's_images_already_included_eV": 3.31}}, {"line": "Al 2p3/2", "atom": "Al2", "which_is": "surface Al bonded to 3 N, and to N of the species", "atoms_like_it_with_itself": 1, "bond_lengths_ang": {"N": [1.87, 1.88, 1.91], "species N": [1.95]}, "height_over_the_clean_face's_outermost_heavy_atom_ang": -1.8, "binding_energy_eV": {"r²SCAN": 80.07, "HSE06": 80.08, "PBEsol": 79.9}, "shifts": [{"from": "the substrate's own line", "eV": {"r²SCAN": 0.03, "HSE06": 0.03, "PBEsol": 0.02}, "initial-state_part_in_r²SCAN_eV": -0.23, "final-state_part_in_r²SCAN_eV": 0.26}], "in_r²SCAN": {"bader_charge_without_and_with_the_hole_e": [2.41, 2.7], "correction_for_the_hole's_images_already_included_eV": 2.99}}, {"line": "F 1s", "atom": "F3", "which_is": "surface F bonded to Al", "atoms_like_it_with_itself": 3, "bond_lengths_ang": {"Al": [1.67]}, "hydrogen_bonds": ["accepted from N, 1.94 Å from the H"], "height_over_the_clean_face's_outermost_heavy_atom_ang": -0.1, "binding_energy_eV": {"r²SCAN": 690.62, "HSE06": 690.56, "PBEsol": 690.61}, "in_r²SCAN": {"bader_charge_without_and_with_the_hole_e": [-0.85, -0.01], "range_of_the_like_atoms'_initial-state_shifts_from_this_one_eV": [-0.11, 0.04], "correction_for_the_hole's_images_already_included_eV": 3.22}}, {"line": "F 1s", "atom": "F4", "which_is": "surface F bonded to Al", "atoms_like_it_with_itself": 1, "bond_lengths_ang": {"Al": [1.68]}, "hydrogen_bonds": ["accepted from N, 2.11 Å from the H"], "height_over_the_clean_face's_outermost_heavy_atom_ang": -0.1, "binding_energy_eV": {"r²SCAN": 690.99, "HSE06": 690.94, "PBEsol": 690.95}, "in_r²SCAN": {"bader_charge_without_and_with_the_hole_e": [-0.86, -0.02], "correction_for_the_hole's_images_already_included_eV": 3.18}}, {"line": "Al 2p3/2", "atom": "Al5", "which_is": "surface Al bonded to F and 3 N", "atoms_like_it_with_itself": 1, "bond_lengths_ang": {"F": [1.67], "N": [1.9, 1.91, 1.92]}, "height_over_the_clean_face's_outermost_heavy_atom_ang": -1.7, "binding_energy_eV": {"r²SCAN": 79.83, "HSE06": 79.85, "PBEsol": 79.66}, "shifts": [{"from": "the substrate's own line", "eV": {"r²SCAN": -0.21, "HSE06": -0.21, "PBEsol": -0.22}, "initial-state_part_in_r²SCAN_eV": -0.62, "final-state_part_in_r²SCAN_eV": 0.41}], "in_r²SCAN": {"bader_charge_without_and_with_the_hole_e": [2.43, 2.77], "correction_for_the_hole's_images_already_included_eV": 2.98}}, {"line": "Al 2p3/2", "atom": "Al6", "which_is": "surface Al bonded to 3 N and F", "atoms_like_it_with_itself": 2, "bond_lengths_ang": {"N": [1.86, 1.88, 1.91], "F": [1.92]}, "height_over_the_clean_face's_outermost_heavy_atom_ang": -1.8, "binding_energy_eV": {"r²SCAN": 80.94, "HSE06": 80.99, "PBEsol": 80.73}, "shifts": [{"from": "the substrate's own line", "eV": {"r²SCAN": 0.9, "HSE06": 0.93, "PBEsol": 0.85}, "initial-state_part_in_r²SCAN_eV": 0.6, "final-state_part_in_r²SCAN_eV": 0.3}], "in_r²SCAN": {"bader_charge_without_and_with_the_hole_e": [2.42, 2.68], "range_of_the_like_atoms'_initial-state_shifts_from_this_one_eV": [0.0, 0.14], "correction_for_the_hole's_images_already_included_eV": 2.93}}], "agreement_of_the_functionals": {"shifts_whose_sign_they_agree_on": 4, "shifts_whose_sign_they_disagree_on": 0, "other_shifts_within_0.1_eV_of_zero_in_one_or_more": 1, "their_mean_span": "0.10 eV, or 10% of the shifts' mean size"}, "clean_face's_top_atoms'_binding_energies_in_r²SCAN_eV": ["F bonded to Al, 0.0 Å deep: 690.78", "Al bonded to 3 N and 2 F, 1.7 Å deep: 81.33", "N bonded to 4 Al, 2.5 Å deep: 402.88", "N bonded to 4 Al, 2.2 Å deep: 403.39", "F bonded to 2 Al, 0.5 Å deep: 692.13", "Al bonded to F and 3 N, 1.7 Å deep: 80.08", "Al bonded to F and 3 N, 1.8 Å deep: 80.69"], "structure": {"about": "In Å, with z along the outward normal. The atoms with lines are numbered, and the rest of the species and the slab's nearest atoms follow.", "cell_ang": [[10.752, 0.0, 0.0], [-5.376, 9.311, 0.0], [0.0, 0.0, 22.0]], "atoms": ["N1 0.00 0.00 0.00", "Al2 -0.12 -0.06 -1.94", "F3 2.44 1.49 -0.25", "F4 -2.68 1.09 -0.33", "Al5 2.59 1.47 -1.91", "Al6 -2.65 4.70 -1.99", "H 0.07 -0.94 0.40", "H 0.86 0.50 0.28", "H -0.80 0.49 0.41", "Al -2.75 1.50 -1.96", "N -0.94 4.52 -2.71", "N -0.98 1.47 -2.58", "N -3.71 6.16 -2.52", "N 1.66 -0.06 -2.56", "N 1.72 3.03 -2.55", "N -3.61 3.11 -2.45", "N -1.12 -1.61 -2.45", "N 4.43 1.43 -2.45", "F -1.61 5.69 -0.72", "F -0.06 -2.97 -0.22", "F 2.55 -1.32 -0.26", "F -0.32 3.07 -0.35", "N -3.67 0.02 -2.67", "Al -0.24 6.09 -1.98", "F 0.92 8.05 -0.72", "Al -3.70 6.15 -4.41", "Al 2.56 -1.59 -1.90", "Al -0.99 4.57 -4.53", "Al -1.03 -1.62 -4.39", "Al 4.39 1.48 -4.38", "N -2.80 4.61 -5.05", "Al -0.99 1.48 -4.45", "Al 1.68 -0.07 -4.43"]}, "run_times": ["the ground state of a slab in VASP, in PBEsol and then r²SCAN and then HSE06, with its answer to a field (118 atoms): 756 s on 16 vCPUs (AMD EPYC).", "a core hole of a slab in VASP, in PBEsol and then r²SCAN and then HSE06, 6 runs (118 atoms): 304 to 489 s each on 16 vCPUs (AMD EPYC, Intel Xeon)."]}